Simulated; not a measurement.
{"formula": "Ba3CrTa2O9", "space_group": "C2/m", "property": "band gap and magnetic moments under pressure", "method": {"name": "r²SCAN+U (U = 1 eV on Cr), from cells of slightly less and more volume with the shape and atoms relaxed, at 0 K", "program": "dft", "known_error": "In our tests of r²SCAN on nine mostly stiff crystals without moments, the gap's dE/d ln V was on average 1.0 eV from the measured one and its dE/dP 7 meV per GPa, though a soft crystal's error per GPa can be many times that, and those tests say nothing of a magnet's slopes."}, "notes": ["The slopes leave out spin–orbit coupling, which can change them.", "The remaining notes are on the crystal's structure and ground state.", "In our tests on oxides, the gap in r²SCAN with a U missed measured ones by 0.5 eV on average, and was about as often too wide as too narrow.", "r²SCAN+U can choose the wrong magnetic order, or give one to a crystal that really has none.", "With a U, an order of the d orbitals can distort a crystal far more than it really does."], "caution": "The crystal's structure or ground state is in some doubt; see the notes after the results.", "values": {"gap_slope_with_pressure_meV_per_GPa": -77.0, "gap_slope_with_log_volume_eV": 10.7, "least_direct_gap_slope_with_log_volume_eV": 10.4, "log_moment_slope_with_log_volume": 0.19, "hydrostatic_bulk_modulus_GPa": 138}, "structure": {"cell": {"a": 10.263, "b": 5.708, "c": 7.174, "beta": 93.49}, "sites": [["Ba", "2a", 0, 0, 0], ["Ba", "4i", 0.3308, 0, 0.6629], ["Cr", "2c", 0, 0, 0.5], ["Ta", "4i", 0.3385, 0, 0.1735], ["O", "2b", 0, 0.5, 0], ["O", "4e", 0.25, 0.25, 0], ["O", "4i", 0.1892, 0, 0.3179], ["O", "8j", 0.0769, 0.2537, 0.6778]], "relaxed_in": "r²SCAN+U (U = 1 eV on Cr)", "starting_structure": "a calculated one from the Open Quantum Materials Database"}, "ground_state": {"method": "r²SCAN+U", "program": "dft", "energy_above_hull_meV_per_atom": 14, "band_gap_eV": 1.22, "band_gap_with_spin_orbit_eV": 1.15, "magnetic_order": "antiferromagnetic"}, "notes_on_the_results": {"notes": ["With 2% less and more volume (steps of 0.02 in ln V), and the shape and atoms relaxed, in the same magnetic order, the pressure changes by +2.92 and −2.62 GPa, which is a bulk modulus of 138 GPa. Each 1% of volume changes a by 0.43%, b by 0.24% and c by 0.34%, and the angles too.", "The r²SCAN+U gap changes by −214 meV when squeezed and by +212 meV when stretched, so dE/d ln V is 10.66 eV and dE/dP is −77.0 meV per GPa.", "The least direct gap changes by −209 meV when squeezed and by +208 meV when stretched, so its dE/d ln V is 10.41 eV and its dE/dP is −75.2 meV per GPa.", "The integral of the spin density's size, which is 0.27 μB per atom, changes by −0.40% when squeezed and by +0.37% when stretched, so d ln m/d ln V is 0.19.", "The remaining notes are on the crystal's structure and ground state.", "The crystal's relaxation began in space group P-3m1 with 15 atoms in the primitive cell, and didn't keep that symmetry.", "The lowest calculated mixture of competing phases rests on the fitted energy of Cr, with which that metal's compounds are usually off by 0.1 eV for each of its atoms, and seldom by over 0.3. Alloys and other metal-rich compounds of Cr are left out in r²SCAN+U, and one of them might lower the mixture."]}, "run_times": {"this_property": ["r²SCAN+U relaxation in a fixed cell, 9 runs (30 atoms, 96 k-points, spin-polarised): from 69 s (3 steps) to 2.9 min (5 steps) on 16 vCPUs (Intel Xeon), summing to 17 min.", "r²SCAN+U single point with band energies, 3 runs (30 atoms, 96 k-points, spin-polarised): from 62 s to 87 s (both of those: bands at 41 k-points) on 16 vCPUs (Intel Xeon), summing to 3.7 min.", "Together these used 5.5 vCPU-hours."]}}